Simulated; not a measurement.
{"formula": "Sr3Ge2As4", "space_group": "C2/c", "property": "effective masses", "method": {"name": "r²SCAN+rVV10 without spin–orbit coupling or phonons, as the bare bands' conductivity masses, averaged over each edge's carriers at 300 K", "program": "The DFT code and BoltzTraP2 26.3.1", "known_error": "In our tests against HSE06 with spin–orbit coupling, r²SCAN's mean masses were 8% off for the electrons of 12 semiconductors and 13% off for the holes of nine, which were mostly too light."}, "notes": ["A carrier's mass is the harmonic mean over directions.", "The distance to the next band is the least at one k-point, among the states within 0.1 eV of the edge.", "Coordinates of k are in the reciprocal axes of the conventional cell."], "caution": "Some of these results are doubtful; see the notes after them.", "values": {"electron_mass_mₑ": 0.52, "electron_masses_by_direction_mₑ": {"along b": 0.32, "along [10−1]": 0.49, "at 16° from [101]": 1.7}, "electron_density_of_states_mass_mₑ": 1.5, "effective_density_of_conduction_states_at_300_K_per_cm3": 4.7e+19, "conduction_bottom_at": "Γ", "distance_to_the_next_conduction_band_eV": 0.21, "hole_mass_mₑ": 0.43, "hole_masses_by_direction_mₑ": {"at 7° from c": 0.19, "at 7° from the normal to the bc plane": 1.1, "along b": 1.4}, "hole_density_of_states_mass_mₑ": 0.59, "effective_density_of_valence_states_at_300_K_per_cm3": 1.1e+19, "valence_top_at": "Γ", "distance_to_the_next_valence_band_eV": 0.29}, "structure": {"cell": {"a": 9.316, "b": 16.998, "c": 7.413, "beta": 122.3}, "sites": [["Sr", "4e", 0, 0.0601, 0.25], ["Sr", "4e", 0, 0.5652, 0.25], ["Sr", "4e", 0, 0.815, 0.25], ["Ge", "8f", 0.1551, 0.3231, 0.3445], ["As", "8f", 0.2459, 0.196, 0.2728], ["As", "8f", 0.2495, 0.4377, 0.2499]], "relaxed_in": "r²SCAN+rVV10", "starting_structure": "a guess, made by putting other elements into another crystal's structure, and relaxing or resizing it with learned potentials"}, "ground_state": {"method": "r²SCAN+rVV10", "program": "dft", "energy_above_hull_meV_per_atom": 11, "magnetic_order": "none"}, "notes_on_the_results": {"notes": ["With spin–orbit coupling the conduction bottom is at a point near k = (0.21, 0, 0.3), so the electrons' masses may differ from these.", "The remaining notes are on the crystal's structure and ground state.", "The crystal lies 11 meV per atom above another structure of this formula, a measured one (COD 1528462) in space group P2_1/c.", "At its size, the gap in r²SCAN+rVV10 is typically 20 to 40% too narrow, by our tests, and can be under half the real one."]}, "run_times": {"this_property": ["r²SCAN+rVV10 single point with band energies, 6 runs (18 atoms, 48 k-points): from 14 s (bands at 39 k-points) to 67 s (bands at 320 k-points) on 16 vCPUs (AMD EPYC), summing to 4.5 min.", "BoltzTraP2, band interpolation and Boltzmann transport (18 atoms, 6 bands, 794 irreducible k-points): 18 s on 4 vCPUs (Intel Xeon).", "Together these used 73 vCPU-minutes."]}}